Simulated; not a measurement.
{"formula": "PrAgSn", "space_group": "P6_3mc", "property": "Seebeck coefficient against doping and temperature", "of": {"carriers": "electrons"}, "method": {"name": "Boltzmann equation at a constant relaxation time, on HSE06's bands without spin–orbit coupling, as our own script fitted them to its levels and r²SCAN's", "program": "Our DFT code and BoltzTraP2 26.3.1", "known_error": "In our tests on five undoped semimetals at 300 K, it had the wrong sign in two, and missed the measured coefficients by 8 to 79 μV/K, while it gave another, Fe₂VAl, a false gap of about 1 eV. In later tests with our DFT code on ScAs and WSi₂, whose bands overlap by over 1 eV, it had the right signs, and missed their small coefficients by up to 7 μV/K. Our only test on a doped crystal whose bands overlap by over 0.1 eV in r²SCAN was Cu₃SbSe₄, which is really a semiconductor, and there it missed measured coefficients by up to 370 μV/K. Those tests were with spin–orbit coupling."}, "notes": ["BoltzTraP2 interpolated the bands from 661 k-points that symmetry leaves distinct, and misses further points near the edges by about 2 meV.", "Each mass is that of one parabolic band with as many electrons and the same conductivity or Seebeck coefficient. Those are of the electrons alone, and count the undoped crystal's own among them.", "The values without an axis are for grains of all orientations side by side.", "While one sign of carrier conducts, the coefficient depends on how the relaxation time changes with energy, and not on its length. The second set of values has scattering in proportion to the density of states, which in doped crystals missed measurements by more, nearly always falling short, and sometimes had the wrong sign. Among undoped semimetals it had the measured sign in CoSi, NbP, NbAs, TaAs and ScAs, but on r²SCAN's bands not in Fe₂VAl.", "Doping only moves the Fermi level in the static crystal's bands, which is crude at 10²¹ per cm³. Phonon drag and polarons are left out, and whether the crystal can be so doped or so heated isn't calculated.", "The remaining notes are on the crystal's structure and ground state.", "Pr is calculated as trivalent, with its 4f electrons held in the core, so their moment and levels are left out. Its PAW file is pslibrary's, regenerated with an added f projector that was set by agreement with VASP.", "The ground state's values with spin–orbit coupling are our DFT code's without it, plus the changes that VASP finds in r²SCAN, since our DFT code can't add it with our PAW files that hold 4f electrons in the core."], "caution": "Some of these results are doubtful; see the notes after them.", "values": {"net_doping_per_cm3": [1e+18, 1e+19, 1e+20, 1e+21], "seebeck_coefficient_microvolt_per_K": {"300 K": [-17, -17, -18, -19], "600 K": [-25, -25, -28, -35], "900 K": [-27, -27, -32, -45]}, "seebeck_coefficient_with_scattering_by_density_of_states_microvolt_per_K": {"300 K": [34, 33, 26, 17], "600 K": [69, 69, 67, 35], "900 K": [63, 63, 67, 59]}, "seebeck_coefficient_by_axis_microvolt_per_K": {"a": {"300 K": [-15, -15, -16, -14], "600 K": [-21, -21, -24, -26], "900 K": [-22, -22, -26, -33]}, "c": {"300 K": [-27, -27, -30, -38], "600 K": [-44, -45, -52, -68], "900 K": [-49, -50, -60, -86]}}, "conductivity_over_relaxation_time_1e18_per_ohm_m_s": {"300 K": [55, 56, 58, 83], "600 K": [56, 56, 59, 82], "900 K": [58, 58, 60, 80]}, "conductivity_over_relaxation_time_by_axis_1e18_per_ohm_m_s": {"a": {"300 K": [70, 71, 74, 99], "600 K": [71, 71, 74, 96], "900 K": [72, 73, 74, 94]}, "c": {"300 K": [25, 25, 28, 52], "600 K": [27, 27, 29, 52], "900 K": [30, 30, 31, 53]}}, "undoped_seebeck_coefficient_microvolt_per_K": {"300 K": -17, "600 K": -25, "900 K": -27}, "undoped_seebeck_coefficient_with_scattering_by_density_of_states_microvolt_per_K": {"300 K": 34, "600 K": 69, "900 K": 63}, "undoped_seebeck_coefficient_by_axis_microvolt_per_K": {"a": {"300 K": -15, "600 K": -21, "900 K": -22}, "c": {"300 K": -27, "600 K": -44, "900 K": -49}}, "undoped_conductivity_over_relaxation_time_1e18_per_ohm_m_s": {"300 K": 55, "600 K": 56, "900 K": 58}, "undoped_conductivity_over_relaxation_time_by_axis_1e18_per_ohm_m_s": {"a": {"300 K": 70, "600 K": 71, "900 K": 72}, "c": {"300 K": 25, "600 K": 27, "900 K": 30}}, "undoped_carriers_of_each_sign_per_cm3": {"300 K": 2.4e+20, "600 K": 2.7e+20, "900 K": 3.1e+20}, "fermi_level_above_the_conduction_band_bottom_eV": {"300 K": [0.1, 0.1, 0.12, 0.26], "600 K": [0.08, 0.09, 0.11, 0.25], "900 K": [0.06, 0.06, 0.08, 0.23]}, "conductivity_mass_in_electron_masses": {"300 K": [0.38, 0.38, 0.4, 0.56], "600 K": [0.44, 0.44, 0.45, 0.59], "900 K": [0.51, 0.51, 0.52, 0.64]}, "seebeck_mass_in_electron_masses": {"300 K": [1.1, 1.1, 1.1, 1.3], "600 K": [1.2, 1.2, 1.2, 1.3], "900 K": [1.3, 1.3, 1.3, 1.3]}, "highest_power_factor_over_relaxation_time_1e10_W_per_m_K2_s": {"300 K": 3.0, "600 K": 10, "900 K": 16}, "doping_at_that_power_factor_per_cm3": {"300 K": 1e+21, "600 K": 1e+21, "900 K": 1e+21}, "seebeck_coefficient_at_that_power_factor_microvolt_per_K": {"300 K": -19, "600 K": -35, "900 K": -45}, "overlap_of_these_bands_eV": 0.73}, "structure": {"cell": {"a": 4.798, "c": 7.776}, "sites": [["Pr", "2a", 0, 0, 0], ["Ag", "2b", "1/3", "2/3", 0.199], ["Sn", "2b", "1/3", "2/3", 0.7795]], "relaxed_in": "r²SCAN", "starting_structure": "a calculated one from the Materials Project"}, "ground_state": {"method": "r²SCAN", "program": "our DFT code", "energy_above_hull_meV_per_atom": 0, "magnetic_order_without_4f_moments": "none"}, "notes_on_the_results": {"notes": ["The bands are r²SCAN's, corrected by a fit to HSE06's own levels at 98 k-points. Near the edges the fit misses a point that is left out of it by about 20 meV, on average.", "The bands have an overlap of 0.73 eV, against an overlap of 0.65 eV in r²SCAN. A narrow gap or an overlap can change much with the method, and these results with it. The 4f electrons of Pr are held in the core. That leaves out their moments, which would scatter the carriers, and their levels, which may lie in the gap and trap them.", "Within 0.3 eV of their bottom, the conduction bands have minima at M (3 valleys). Valleys with a barrier of under 15 meV between them count as one.", "These bands leave out spin–orbit coupling, which our DFT code can't give with the PAW files that we made to hold 4f in the core. It would change the coefficient wherever it splits or moves a band's edge. In VASP's r²SCAN, the bands have an overlap of 0.63 eV with it, and an overlap of 0.64 eV without.", "If the real crystal has a gap, even HSE06 may leave it too narrow or closed, since the structure was relaxed without one, which can move the bonds that set it.", "The undoped crystal's own electrons and holes change the coefficient by 10 μV/K or more up to 10²¹ per cm³ at 300 K, up to 10²¹ at 600 K and up to 10²¹ at 900 K, and the second set's often at heavier doping and lower temperature too. Those values hang on the overlap, and on giving electrons and holes the same relaxation time.", "The undoped values hang on the overlap, and the coefficient above all on the assumption that electrons and holes have the same relaxation time. At 300, 600 and 900 K the two sets disagree even in its sign, so the bands alone don't settle it.", "The highest power factor is sought among the dopings of 10¹⁷ to 10²¹ per cm³ that give the coefficient the carriers' own sign, and leave the Fermi level within 0.5 eV of the overlap. At 300, 600 and 900 K it is still rising at one of those limits. At 300, 600 and 900 K its coefficient is under 100 μV/K in size, so the carriers' own conduction of heat would leave a poor thermoelectric.", "The remaining notes are on the crystal's structure and ground state.", "Learned potentials relaxed some other structures of this formula and put them higher, and DFT didn't calculate them, so one may still be lower."]}, "run_times": {"this_property": ["Our DFT code, r²SCAN single point with band energies, 6 runs (6 atoms, 486 k-points): from 11 s (bands at 5 k-points) to 32 s (bands at 177 k-points) on 4 vCPUs (AMD EPYC), summing to 1.7 min.", "Our DFT code, r²SCAN single point with band energies, 2 runs (6 atoms, 486 k-points): 13 s (bands at 246 k-points) and 13 s (bands at 242 k-points) on 16 vCPUs (AMD EPYC).", "Gaussian-process model of a hybrid's correction to the bands, 5 runs: 1 to 2 s each on 4 vCPUs (Intel Xeon), summing to 9 s.", "Our DFT code, HSE06 single point with band energies, 4 runs (6 atoms, 75 k-points, light settings): from 2.4 min to 2.8 min (both of those: bands at 20 k-points) on 16 vCPUs (AMD EPYC), summing to 10 min.", "BoltzTraP2, band interpolation and Boltzmann transport (6 atoms, 11 bands, 661 irreducible k-points): 44 s on 4 vCPUs (AMD EPYC).", "BoltzTraP2, band interpolation and search for valleys (6 atoms, 11 bands, 661 irreducible k-points): 24 s on 4 vCPUs (Intel Xeon).", "Together these used 3.1 vCPU-hours."]}}